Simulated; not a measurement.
{"formula": "Na3Ce2MnS6", "space_group": "C2/m", "property": "electric field gradients and quadrupole couplings", "method": {"name": "r²SCAN", "program": "dft", "known_error": "These runs use the DFT code's usual PAW data, as the ground state did."}, "notes": ["The gradients are for atoms at rest. Vzz is the tensor's principal value of largest size. A coupling is the size of eQVzz/h, for the isotope's tabulated quadrupole moment Q (Stone, IAEA, INDC(NDS)-0833, 2021). A site's number counts its element's sites in the structure's order.", "Spin–orbit coupling is left out, which can move the gradients at and beside Ce. In our tests it moved some heavy elements' by next to nothing, and Bi's in Bi₂Se₃ by over half.", "The gradients are those of the magnetic state, whose order, uneven filling of the orbitals or slight distortion can give a site a gradient or an asymmetry that the structure's symmetry forbids. Where it makes a site's atoms differ, the largest is given. An NQR line leaves out the hyperfine field of that order, which would split it.", "The remaining notes are on the crystal's structure and ground state.", "r²SCAN leaves the 4f electron of trivalent Ce at the Fermi level, which can make an insulator a metal. A partly filled 4f shell has several states in r²SCAN, and a calculation can end in one that is up to 0.1 eV per atom above the lowest.", "Without a U, r²SCAN can turn an insulating sulfide or selenide with moments into a metal, as r²SCAN did GaV₄S₈ in our tests, though most such metals had no gap in HSE06 either.", "r²SCAN can give a metal moments that are too large, or that the real one lacks, and can choose the wrong order."], "caution": "Some of these results are doubtful; see the notes after them.", "structure": {"cell": {"a": 6.914, "b": 11.949, "c": 6.99, "beta": 109.23}, "sites": [["Na", "2a", 0, 0, 0], ["Na", "4g", 0, 0.335, 0], ["Ce", "4h", 0, 0.1671, 0.5], ["Mn", "2d", 0, 0.5, 0.5], ["S", "4i", 0.2531, 0, 0.7257], ["S", "8j", 0.2371, 0.3385, 0.7274]], "relaxed_in": "r²SCAN", "starting_structure": "a calculated one from the Alexandria database"}, "values": {"sites": {"Na1": {"Vzz_1e21_V_per_m2": -0.31, "asymmetry": 0.97, "Vzz_axis": "at 42° to its shortest bond (to S)", "isotope": "23Na", "quadrupole_coupling_size_MHz": 0.784, "highest_NQR_line_MHz": 0.449}, "Na2": {"Vzz_1e21_V_per_m2": -0.24, "asymmetry": 0.23, "Vzz_axis": "along c", "isotope": "23Na", "quadrupole_coupling_size_MHz": 0.596, "highest_NQR_line_MHz": 0.3}, "Ce": {"Vzz_1e21_V_per_m2": null}, "Mn": {"Vzz_1e21_V_per_m2": 0.72, "asymmetry": 0.25, "isotope": "55Mn", "quadrupole_coupling_size_MHz": 5.73, "highest_NQR_line_MHz": 1.7}, "S1": {"Vzz_1e21_V_per_m2": 2.74, "asymmetry": 0.2, "isotope": "33S", "quadrupole_coupling_size_MHz": 4.59, "highest_NQR_line_MHz": 2.31}, "S2": {"Vzz_1e21_V_per_m2": 2.71, "asymmetry": 0.24, "isotope": "33S", "quadrupole_coupling_size_MHz": 4.55, "highest_NQR_line_MHz": 2.3}}}, "ground_state": {"method": "r²SCAN", "program": "dft", "energy_above_hull_meV_per_atom": 16, "magnetic_order": "ferromagnetic", "kind_of_order_is_decided_in_this_method": false}, "notes_on_the_results": {"notes": ["In 10²¹ V/m², Vzz comes out as +5.29 (asymmetry 0.05) at Ce. That isn't given as a value, since the f shell may be partly filled, and this calculation can't be relied on for which of its orbitals are filled.", "At Mn, S1 and S2, a coarser mesh of k-points may change the gradient by up to a quarter, or by 0.04 × 10²¹ V/m² where it is small.", "Where the asymmetry is near 1, Vzz's sign and axis say little.", "The remaining notes are on the crystal's structure and ground state.", "The magnetic order is undecided, since the states that were compared may fill their orbitals differently.", "The ground state's Fermi level lies less than 0.1 eV above a gap of about 0.5 eV, with 1 electron between them for every 12 atoms, and less than 0.1 eV below a gap of about 0.6 eV, with 1 hole between them for every 12 atoms."]}, "run_times": {"this_property": ["r²SCAN single point with electric field gradients, 3 runs (12 atoms, 9×9×9 k-mesh, spin-polarised): 74 s to 3.4 min each on 16 vCPUs (Intel Xeon), summing to 7.7 min.", "r²SCAN search for the lowest filling of the orbitals with electric field gradients (12 atoms, 9×9×9 k-mesh, spin-polarised): 6.3 min on 16 vCPUs (Intel Xeon).", "r²SCAN single point with electric field gradients on a coarser k-mesh as a check, 3 runs (12 atoms, 7×7×7 k-mesh, spin-polarised): 97 s to 4.5 min each on 4 vCPUs (Intel Xeon), summing to 8.8 min.", "r²SCAN search for the lowest filling of the orbitals with electric field gradients on a coarser k-mesh as a check (12 atoms, 7×7×7 k-mesh, spin-polarised): 7.8 min on 4 vCPUs (Intel Xeon).", "Together these used 4.8 vCPU-hours."]}}